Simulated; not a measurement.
{"material": "amorphous Al₅₆Si₃₄Y₁₀ oxide", "nominal_atomic_percent": {"Al": 20.97, "O": 62.55, "Si": 12.73, "Y": 3.75}, "how_its_cells_were_made": "The learned potential PET-MAD-S 1.6 cooled 6 melts of about 102 atoms (starting temperature 3800 to 4200 K) at 83 to 92 K/ps, with its pressure corrected to DFT's, to 45% of their starting temperature, and then to 300 K in a few ps. VASP, in r²SCAN+rVV10 without spin, then relaxed each glass's atoms and volume at 0 K. Springs kept the hot anions from pairing. So fast a quench leaves more disorder than a real glass has, and the composition may really crystallise or unmix.", "cell": "Number 6 of 6. One cell's values scatter about the glass's.", "atoms_in_the_cell": {"Al": 22, "O": 65, "Si": 13, "Y": 4}, "structure": {"method": "A learned potential's quench, last relaxed in r²SCAN+rVV10 by our DFT code.", "cubic_cell_side_angstrom": 10.73, "positions_angstrom": {"Al": [[6.94, 7.79, 1.61], [0.56, 7.56, 8.07], [10.21, 0.67, 9.39], [7.38, 6.22, 4.01], [1.2, 8.48, 2.68], [0.16, 7.19, 0.01], [4.02, 5.05, 0.23], [5.71, 8.71, 10.09], [3.63, 8.08, 6.29], [5.68, 4.62, 6.67], [8.14, 6.8, 9.39], [4.76, 2.38, 7.73], [1.47, 5.38, 1.96], [0.23, 4.27, 7.36], [7.46, 10.12, 5.76], [0.55, 3.39, 4.36], [10.7, 4.07, 10.42], [9.58, 0.72, 3.86], [6.35, 1.3, 2.0], [9.07, 8.69, 3.73], [4.11, 9.86, 1.49], [4.81, 10.36, 4.24]], "O": [[8.46, 8.87, 1.98], [3.78, 6.06, 9.54], [7.87, 6.22, 1.93], [9.82, 7.34, 9.36], [8.53, 1.35, 9.17], [8.36, 10.19, 4.27], [9.63, 10.24, 10.55], [0.93, 1.57, 9.77], [3.56, 1.49, 6.84], [0.16, 8.47, 1.22], [1.43, 4.76, 5.27], [5.68, 5.19, 0.82], [7.65, 4.14, 6.84], [8.1, 1.25, 2.14], [1.34, 3.86, 2.8], [0.09, 8.76, 3.98], [6.17, 7.29, 3.21], [1.56, 3.17, 7.66], [7.97, 5.18, 10.22], [7.09, 7.65, 10.5], [1.92, 10.4, 6.03], [9.85, 2.51, 3.39], [1.3, 6.74, 3.05], [5.45, 2.99, 5.88], [3.57, 0.85, 4.28], [7.88, 2.17, 5.13], [4.23, 8.88, 4.84], [3.49, 0.63, 0.81], [3.89, 4.91, 6.63], [5.34, 8.62, 1.12], [2.86, 8.95, 2.34], [6.25, 6.05, 5.65], [1.53, 7.52, 9.72], [2.83, 6.87, 5.23], [5.05, 7.78, 7.27], [3.59, 2.21, 9.33], [6.55, 10.12, 9.62], [6.06, 0.43, 5.24], [7.94, 10.38, 7.35], [10.31, 0.46, 5.44], [1.73, 2.2, 4.85], [6.24, 1.53, 8.15], [10.03, 3.71, 5.78], [5.76, 2.33, 3.36], [3.78, 4.83, 3.99], [10.35, 10.7, 2.42], [0.11, 8.56, 6.62], [7.45, 6.87, 7.83], [2.5, 7.83, 7.66], [3.79, 3.3, 0.93], [5.54, 3.93, 8.32], [4.0, 8.71, 9.7], [9.92, 2.89, 0.71], [7.98, 4.59, 4.24], [1.72, 3.96, 10.14], [7.01, 8.49, 5.67], [7.7, 3.65, 1.67], [5.8, 1.77, 0.38], [9.93, 4.01, 8.81], [5.38, 10.61, 2.59], [0.17, 5.59, 0.71], [0.06, 10.63, 7.99], [3.07, 5.86, 1.45], [0.33, 6.03, 7.25], [8.88, 7.09, 4.37]], "Si": [[8.96, 2.64, 1.95], [6.26, 2.04, 4.88], [2.99, 5.23, 5.37], [3.11, 7.47, 9.18], [0.33, 10.22, 6.49], [1.91, 2.68, 9.16], [7.29, 0.38, 8.61], [9.74, 9.73, 1.29], [8.41, 3.71, 5.49], [6.48, 7.37, 6.65], [2.63, 1.08, 5.62], [4.2, 1.92, 0.14], [7.27, 5.06, 0.99]], "Y": [[4.0, 7.06, 3.16], [0.26, 6.83, 5.13], [3.35, 2.86, 3.12], [7.65, 3.37, 8.88]]}}, "density": {"method": "The volume that VASP's r²SCAN+rVV10 gave after the learned potential's quench.", "known_error": "It was 4% from the measured density (root mean square) in 45 oxide glasses and dense films.", "g_per_cm3": 3.16}, "thermal_conductivity": {"method": "Calculated by the harmonic theory of Allen and Feldman, in r²SCAN+rVV10 without spin, by our plane-wave PAW DFT code. That relaxed the cell's atoms again at its volume, to 0.003 eV/Å, and found its force constants by perturbation theory, at 500 eV and Γ. They were interpolated to 4×4×4 wavevectors, with the long-ranged forces of the Born charges. A mode's diffusivity sums its couplings to the others by the heat flux, and we gave that sum's delta function a Gaussian's standard deviation of 1.4 meV, which is four spacings of the lower half of the modes. The modes have Bose–Einstein statistics, and the structure is frozen at every temperature. Anharmonicity, the long free paths of sound waves, any electrons' heat and a film's interfaces are left out.", "known_error": "It usually reads low, and it failed its check on films. For about 55 bulk oxide glasses at room temperature, it gave a median 0.8 of the measured value, and 0.65 to 1.1 for eight in ten. About a quarter of those were measured as diffusivities, which we multiplied by our own heat capacities. For 19 oxide and nitride films the median was 0.8 too, but that range was 0.5 to 1.6, and it predicted the changes between one laboratory's films no better than assuming none. In–Zn and In–Ga–Zn oxides read 0.45 to 0.75, and no oxide of Hf or Zr could be checked. Other temperatures are nearly unchecked, and the cold values can be much lower still, as Si₃N₄'s was at 100 K.", "at_300_k_w_per_m_k": 1.12, "along_x_y_and_z_at_300_k_w_per_m_k": [1.16, 1.07, 1.13], "by_temperature_w_per_m_k": {"100 K": 0.489, "150 K": 0.723, "200 K": 0.896, "250 K": 1.02, "300 K": 1.12, "400 K": 1.24, "500 K": 1.32, "600 K": 1.36}}, "dielectric_response": {"method": "Perturbation theory in r²SCAN+rVV10 by our DFT code, on a shifted 2×2×2 mesh, with the ions' part from the harmonic modes at Γ. One soft mode can dominate that part in a cell.", "known_error": "These weren't themselves checked against measurements. In 356 oxide cells both constants were a median 2% above those of a method in VASP, whose static constant erred by about 25% against measured oxides. That one was 1.6 to 1.8 times too high for five of nine films with much La or Zr, and only 0.4 to 0.6 of the four highest measured constants, those of Nb₂O₅, SrTa₂O₆, LaLuO₃ and a bismuth borate.", "electronic_dielectric_constant": 2.75, "static_dielectric_constant": 7.7, "mean_born_charges_e": {"Al": 2.81, "O": -1.8, "Si": 3.15, "Y": 3.54}}, "run_times": ["r²SCAN+rVV10 relaxation, perturbation theory with a field and Allen–Feldman sums in our DFT code (104 atoms): 402 s on 16 vCPUs (AMD EPYC)."]}